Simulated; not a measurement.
{"subject": "A step of wet etching: the Si–N bond of Si(NHSiH₃)₂(OH)–NHSiH₃, attacked in water by NH₂OH, by its O, with 3 further water molecules", "context": "The cluster is a free molecule that stands for one site of silicon nitride, with no lattice to hold it. The etchant is met in hydroxylamine strippers. Clusters and etchants are crossed systematically, so this needn't be a workable etch, and one step's rate isn't a film's etch rate.", "cluster_smiles": "O[Si:1](N[SiH3])(N[SiH3])[NH:2][SiH3]", "etchant_smiles": "[OH:3]N", "numbered_atoms": "1 is the centre, 2 leaves it, and 3 or an atom like it attacks. Protons on N, O, S and halogens are free to move, so the names are of the starting forms.", "total_charge": 0, "method": {"search": "A learned potential (OrbMol-v2), with a correction for the solvent that we fitted to DFT, searched at random for the complexes, intermediates and saddles, with protons passing directly or by way of the other molecules. It kept only paths on which the named etchant breaks the named bond, though a water may bind the centre too, and which leave the cluster's other bonds whole. So an attack by another of the molecules, on another bond or on a capping group may be faster. Most of that search ran on a quicker network that we taught to copy the potential, which then refined the lowest. All structures are closed shells, so no path by way of radicals, or of the solid's own electrons and holes, was searched.", "structures_and_vibrations": "B3LYP-D4 in PySCF, in a C-PCM continuum of water with SMD's radii (but at least 2 Å for metals), then converged the lowest candidates, followed each saddle downhill to both its ends by relaxations in short steps, and gave the vibrations, by differences of its forces. Its basis is def2-SVP on H to F, and def2-TZVP on heavier atoms without the main groups' f functions, with diffuse functions on N, chalcogens and halogens. Every structure, vibration and energy here is from DFT or beyond. ", "energies": "Final energies are single points by PySCF, in the def2-TZVPD basis with density fitting, in SMD's continuum of water at 25 °C, with SMD18's radii for Br and I and at least 2 Å for each metal. Elements past Kr have def2's scalar-relativistic core potentials, and there is no other relativity, no spin–orbit coupling and no counterpoise correction. The second continuum is C-PCM, with 1.2 times the van der Waals radii (1.32 Å for H, and at least 2.4 Å for metals) and no surface tensions. The values in a vacuum are on the same structures. There most ions with two or more negative charges don't bind their last electrons, which only the basis holds in. CCSD(T) is a composite estimate of its basis limit in a vacuum, with ωB97M-V's solvation energy added: Hartree–Fock in quadruple zeta, MP2's correlation extrapolated from triple and quadruple zeta (both by PySCF), and Psi4's DLPNO-CCSD(T) less its local MP2 in triple zeta, with its normal cut-offs, but for a tight one on pairs and looser ones on triples. The bases are jun-cc-pV(n+d)Z for H, B to F and Al to Cl, cc-pwCVnZ for the d block, and aug-cc-pwCVnZ less its highest diffuse shell for the heavier p block, with core potentials from Cu on. The d block's outer cores and the heavier p block's d shells are correlated, and other cores are frozen. On 14 small reactions of ours, the local approximation was 0.014 eV (0.6% of their mean size) from canonical CCSD(T) on average, and at most 0.04 eV (3%), and bound every complex a little too weakly.", "charges_and_bond_orders": "Charges, Wiberg's bond orders (both in intrinsic atomic orbitals) and frontier levels are ωB97M-V's in SMD. Atoms are numbered by their lines in that point's own structure, and angles are in degrees.", "free_energies": "A free energy adds to each method's energy the zero-point and thermal terms of a rigid rotor and harmonic oscillator, with Grimme's free-rotor entropy for soft modes, at 1 mol/L. Each state is the lowest arrangement that was found for it, with no symmetry number or entropy of conformers, so values are for one bond. Changes of conformer and of hydrogen bonds, the moves of protons away from an intermediate's centre or within the reactants' and products' complexes, and a metal's uptake of water are all taken to be fast.", "barriers_and_rates": "The barrier is the largest rise in free energy along the path, from the separate reactants, their complex, or any intermediate that is reached before that rise's top. B3LYP-D4, with estimated thermal terms, judges which minima off the path are so reached. But where such a minimum seemed deep enough to raise the barrier, and its way in lay within about 30 kJ/mol of that top, ωB97M-V at 25 °C settles it for all methods. Every method's barrier is along the path that is lowest by ωB97M-V, which needn't be its own lowest. Rates are Eyring's, with no tunnelling or recrossing. The continuum is that of pure water at 25 °C at every temperature, which is a rough stand-in for a hot or concentrated bath, and its own entropy is counted in the energy. Bringing molecules together costs a gas's entropy here, so a barrier from the separate reactants probably grows too fast with temperature, by roughly 15 kJ/mol in 100 K, and these rates give no reliable activation energy."}, "known_errors": "These calculations missed their check against measurements, in every method. On 31 measured rates of molecules in water, ωB97M-V's barriers are 13 kJ/mol (17%) off on average, which is over a hundredfold in rate. It orders 49 of 53 clearly different pairs of molecules' rates rightly, but its differences are about as far off as the measured ones are large. Against 19 etch rates of Si, Ge and their compounds, each taken as one site's barrier, it's 27 kJ/mol (30%) off, and orders only 16 of 21 clear pairs rightly, so it doesn't predict selectivities. Its 22 activation energies are 30 kJ/mol (51%) too low on average. No molecule tested an oxidation, fluoride's attack on Si, or any bond of Si or Ge but Si–O, and nothing tested HfO₂, ZrO₂, a low-k film or any III–V compound but AlN. For Si–N bonds, ωB97M-V's barriers are 38 kJ/mol (40%) too low on average against six etch rates of silicon nitride, and they wrongly make it faster than silica in dilute HF. In our own tests, three new searches in place of the one, with an earlier and less thorough way of following them up, moved 102 barriers by 4 kJ/mol (6%) on average, 13 of them by over 10, and by at most 26. Converging and vibrating the structures again in a triple-zeta basis on every atom moved 21 smaller cases' barriers by 1.2 kJ/mol (1.4%) on average, and by at most 4. The forces leave out the grid's response. Adding it, on a finer grid, moved 34 structures' free energies by 0.3 kJ/mol on average (0.4% of a typical barrier), and by at most 3.", "separate_reactants": {"about": "The zero of every level is the cluster alone at 1 mol/L, and the etchant together with its waters at 1 mol/L, each in the continuum.", "cluster": {"centre": "Si2", "centre's_charge": 1.81, "centre's_neighbours": [{"atoms": "Si2–N7", "group": "NH(Si), which leaves", "length_ang": 1.717, "bond_order": 0.75, "charge": -1.2, "hydrogen_bonds_accepted": 0}, {"atoms": "Si2–O1", "group": "OH", "length_ang": 1.654, "bond_order": 0.74, "charge": -0.91, "hydrogen_bonds_accepted": 0, "angle_from_the_leaving_atom": 113}, {"atoms": "Si2–N3", "group": "NH(Si)", "length_ang": 1.715, "bond_order": 0.76, "charge": -1.2, "hydrogen_bonds_accepted": 0, "angle_from_the_leaving_atom": 108}, {"atoms": "Si2–N5", "group": "NH(Si)", "length_ang": 1.712, "bond_order": 0.77, "charge": -1.2, "hydrogen_bonds_accepted": 0, "angle_from_the_leaving_atom": 109}], "highest_filled_eV": -9.811, "lowest_empty_eV": 0.802}, "etchant_with_its_waters": {"molecules": "H₃NO + 3 H₂O", "highest_filled_eV": -10.059}}, "mechanism": "associative: the centre takes a new group, and the bond breaks afterwards", "lowest_path_found": [{"point": "the reactants' complex", "molecules": "Si₄H₁₃N₃O + H₃NO + 3 H₂O", "free_energy_at_25_C_kJ_per_mol": {"ωB97M-V": 17.9, "PBE0-D3(BJ)": 12.3, "r²SCAN-D4": 12.8, "LC-ωPBE-D3(BJ)": 17.3, "ωB97M-V in C-PCM": 17.1}, "energy_without_thermal_terms_by_ωB97M-V_kJ_per_mol": -37.2, "centre": "Si2", "centre's_charge": 1.79, "centre's_neighbours": [{"atoms": "Si2–N7", "group": "NH(Si), which leaves", "length_ang": 1.72, "bond_order": 0.75, "charge": -1.2, "hydrogen_bonds_accepted": 0}, {"atoms": "Si2–O1", "group": "OH", "length_ang": 1.646, "bond_order": 0.75, "charge": -0.9, "hydrogen_bonds_accepted": 1, "angle_from_the_leaving_atom": 112}, {"atoms": "Si2–N3", "group": "NH(Si)", "length_ang": 1.719, "bond_order": 0.75, "charge": -1.19, "hydrogen_bonds_accepted": 0, "angle_from_the_leaving_atom": 107}, {"atoms": "Si2–N5", "group": "NH(Si)", "length_ang": 1.713, "bond_order": 0.77, "charge": -1.21, "hydrogen_bonds_accepted": 0, "angle_from_the_leaving_atom": 109}]}, {"point": "saddle 1", "what": "Between the two ends of its descents, Si2–O9 forms.", "unstable_mode_per_cm": "106i", "that_mode_mostly_changes": ["Si2–O9"], "free_energy_at_25_C_kJ_per_mol": {"ωB97M-V": 56.9, "PBE0-D3(BJ)": 56.9, "r²SCAN-D4": 51.0, "LC-ωPBE-D3(BJ)": 58.1, "ωB97M-V in C-PCM": 65.2}, "energy_without_thermal_terms_by_ωB97M-V_kJ_per_mol": -10.0, "centre": "Si2", "centre's_charge": 1.75, "centre's_neighbours": [{"atoms": "Si2–N7", "group": "NH(Si), which leaves", "length_ang": 1.746, "bond_order": 0.72, "charge": -1.18, "hydrogen_bonds_accepted": 0}, {"atoms": "Si2–O1", "group": "OH", "length_ang": 1.702, "bond_order": 0.64, "charge": -0.91, "hydrogen_bonds_accepted": 0, "angle_from_the_leaving_atom": 104}, {"atoms": "Si2–N3", "group": "NH(Si)", "length_ang": 1.722, "bond_order": 0.76, "charge": -1.18, "hydrogen_bonds_accepted": 0, "angle_from_the_leaving_atom": 112}, {"atoms": "Si2–N5", "group": "NH(Si)", "length_ang": 1.719, "bond_order": 0.78, "charge": -1.17, "hydrogen_bonds_accepted": 0, "angle_from_the_leaving_atom": 117}, {"atoms": "Si2–O9", "group": "O(N)", "length_ang": 2.417, "bond_order": 0.17, "charge": -0.67, "hydrogen_bonds_accepted": 1, "angle_from_the_leaving_atom": 82}]}, {"point": "intermediate 1", "what": "an adduct", "molecules": "Si₄H₁₆N₄O₂ + 3 H₂O", "free_energy_at_25_C_kJ_per_mol": {"ωB97M-V": 52.0, "PBE0-D3(BJ)": 53.3, "r²SCAN-D4": 50.7, "LC-ωPBE-D3(BJ)": 52.5, "ωB97M-V in C-PCM": 62.5}, "energy_without_thermal_terms_by_ωB97M-V_kJ_per_mol": -22.9, "centre": "Si2", "centre's_charge": 1.74, "centre's_neighbours": [{"atoms": "Si2–N7", "group": "NH(Si), which leaves", "length_ang": 1.752, "bond_order": 0.7, "charge": -1.18, "hydrogen_bonds_accepted": 1}, {"atoms": "Si2–O1", "group": "OH", "length_ang": 1.723, "bond_order": 0.61, "charge": -0.89, "hydrogen_bonds_accepted": 1, "angle_from_the_leaving_atom": 98}, {"atoms": "Si2–N3", "group": "NH(Si)", "length_ang": 1.738, "bond_order": 0.76, "charge": -1.16, "hydrogen_bonds_accepted": 1, "angle_from_the_leaving_atom": 116}, {"atoms": "Si2–N5", "group": "NH(Si)", "length_ang": 1.725, "bond_order": 0.77, "charge": -1.17, "hydrogen_bonds_accepted": 0, "angle_from_the_leaving_atom": 113}, {"atoms": "Si2–O9", "group": "O(N)", "length_ang": 2.185, "bond_order": 0.23, "charge": -0.6, "hydrogen_bonds_accepted": 0, "angle_from_the_leaving_atom": 87}]}, {"point": "saddle 2", "what": "Between the two ends of its descents, H27 moves from N10 to N3.", "unstable_mode_per_cm": "1107i", "that_mode_mostly_changes": ["N3–H27", "N10–H27"], "free_energy_at_25_C_kJ_per_mol": {"ωB97M-V": 65.5, "PBE0-D3(BJ)": 58.2, "r²SCAN-D4": 52.2, "LC-ωPBE-D3(BJ)": 59.4, "ωB97M-V in C-PCM": 73.7}, "energy_without_thermal_terms_by_ωB97M-V_kJ_per_mol": 5.1, "centre": "Si2", "centre's_charge": 1.72, "centre's_neighbours": [{"atoms": "Si2–N7", "group": "NH(Si), which leaves", "length_ang": 1.728, "bond_order": 0.79, "charge": -1.16, "hydrogen_bonds_accepted": 0}, {"atoms": "Si2–O1", "group": "OH", "length_ang": 1.767, "bond_order": 0.56, "charge": -0.85, "hydrogen_bonds_accepted": 2, "angle_from_the_leaving_atom": 91}, {"atoms": "Si2–N3", "group": "NH(Si)", "length_ang": 1.826, "bond_order": 0.58, "charge": -1.08, "hydrogen_bonds_accepted": 1, "angle_from_the_leaving_atom": 118}, {"atoms": "Si2–N5", "group": "NH(Si)", "length_ang": 1.731, "bond_order": 0.77, "charge": -1.17, "hydrogen_bonds_accepted": 0, "angle_from_the_leaving_atom": 128}, {"atoms": "Si2–O9", "group": "O(N)", "length_ang": 1.927, "bond_order": 0.4, "charge": -0.61, "hydrogen_bonds_accepted": 0, "angle_from_the_leaving_atom": 85}], "other_changing_bonds": [{"atoms": "N3–H27", "length_ang": 1.296, "bond_order": 0.42}, {"atoms": "N10–H27", "length_ang": 1.288, "bond_order": 0.43}]}, {"point": "intermediate 2", "what": "an adduct", "molecules": "Si₄H₁₆N₄O₂ + 3 H₂O", "free_energy_at_25_C_kJ_per_mol": {"ωB97M-V": 30.7, "PBE0-D3(BJ)": 34.9, "r²SCAN-D4": 28.7, "LC-ωPBE-D3(BJ)": 33.1, "ωB97M-V in C-PCM": 39.8}, "energy_without_thermal_terms_by_ωB97M-V_kJ_per_mol": -43.1, "note": "It's the same molecule as intermediate 3, but for its conformer and any protons away from the centre, with a like group named as the one that leaves. So no saddle need be crossed between them.", "centre": "Si2", "centre's_charge": 1.74, "centre's_neighbours": [{"atoms": "Si2–N7", "group": "NH(Si), which leaves", "length_ang": 1.732, "bond_order": 0.75, "charge": -1.18, "hydrogen_bonds_accepted": 0}, {"atoms": "Si2–O1", "group": "OH", "length_ang": 1.688, "bond_order": 0.67, "charge": -0.89, "hydrogen_bonds_accepted": 1, "angle_from_the_leaving_atom": 118}, {"atoms": "Si2–N3", "group": "NH₂(Si)", "length_ang": 2.02, "bond_order": 0.41, "charge": -0.94, "hydrogen_bonds_accepted": 0, "angle_from_the_leaving_atom": 91}, {"atoms": "Si2–N5", "group": "NH(Si)", "length_ang": 1.734, "bond_order": 0.76, "charge": -1.17, "hydrogen_bonds_accepted": 0, "angle_from_the_leaving_atom": 122}, {"atoms": "Si2–O9", "group": "O(N)", "length_ang": 1.801, "bond_order": 0.5, "charge": -0.63, "hydrogen_bonds_accepted": 0, "angle_from_the_leaving_atom": 90}]}, {"point": "intermediate 3", "what": "an adduct", "molecules": "Si₄H₁₆N₄O₂ + 3 H₂O", "free_energy_at_25_C_kJ_per_mol": {"ωB97M-V": 31.3, "PBE0-D3(BJ)": 35.0, "r²SCAN-D4": 28.8, "LC-ωPBE-D3(BJ)": 31.5, "ωB97M-V in C-PCM": 42.2}, "energy_without_thermal_terms_by_ωB97M-V_kJ_per_mol": -41.7, "note": "It's the same molecule as intermediate 2, but for its conformer and any protons away from the centre, with a like group named as the one that leaves. So no saddle need be crossed between them.", "centre": "Si2", "centre's_charge": 1.73, "centre's_neighbours": [{"atoms": "Si2–N7", "group": "NH₂(Si), which leaves", "length_ang": 2.013, "bond_order": 0.41, "charge": -0.94, "hydrogen_bonds_accepted": 0}, {"atoms": "Si2–O1", "group": "OH", "length_ang": 1.683, "bond_order": 0.69, "charge": -0.88, "hydrogen_bonds_accepted": 1, "angle_from_the_leaving_atom": 86}, {"atoms": "Si2–N3", "group": "NH(Si)", "length_ang": 1.732, "bond_order": 0.76, "charge": -1.17, "hydrogen_bonds_accepted": 0, "angle_from_the_leaving_atom": 91}, {"atoms": "Si2–N5", "group": "NH(Si)", "length_ang": 1.748, "bond_order": 0.72, "charge": -1.16, "hydrogen_bonds_accepted": 1, "angle_from_the_leaving_atom": 91}, {"atoms": "Si2–O9", "group": "O(N)", "length_ang": 1.799, "bond_order": 0.5, "charge": -0.63, "hydrogen_bonds_accepted": 0, "angle_from_the_leaving_atom": 179}], "imaginary_modes_counted_as_real_per_cm": ["25i"]}, {"point": "saddle 3", "what": "Between the two ends of its descents, Si2–N7 breaks.", "unstable_mode_per_cm": "114i", "that_mode_mostly_changes": ["Si2–N7"], "free_energy_at_25_C_kJ_per_mol": {"ωB97M-V": 37.4, "PBE0-D3(BJ)": 47.9, "r²SCAN-D4": 37.7, "LC-ωPBE-D3(BJ)": 46.3, "ωB97M-V in C-PCM": 45.8}, "energy_without_thermal_terms_by_ωB97M-V_kJ_per_mol": -25.9, "centre": "Si2", "centre's_charge": 1.79, "centre's_neighbours": [{"atoms": "Si2–N7", "group": "NH₂(Si), which leaves", "length_ang": 2.567, "bond_order": 0.16, "charge": -0.99, "hydrogen_bonds_accepted": 0}, {"atoms": "Si2–O1", "group": "OH", "length_ang": 1.671, "bond_order": 0.69, "charge": -0.85, "hydrogen_bonds_accepted": 1, "angle_from_the_leaving_atom": 78}, {"atoms": "Si2–N3", "group": "NH(Si)", "length_ang": 1.715, "bond_order": 0.78, "charge": -1.18, "hydrogen_bonds_accepted": 0, "angle_from_the_leaving_atom": 82}, {"atoms": "Si2–N5", "group": "NH(Si)", "length_ang": 1.712, "bond_order": 0.78, "charge": -1.18, "hydrogen_bonds_accepted": 0, "angle_from_the_leaving_atom": 82}, {"atoms": "Si2–O9", "group": "O(N)", "length_ang": 1.707, "bond_order": 0.62, "charge": -0.64, "hydrogen_bonds_accepted": 0, "angle_from_the_leaving_atom": 175}]}, {"point": "the products' complex", "molecules": "Si₃H₁₁N₃O₂ + SiH₅N + 3 H₂O", "free_energy_at_25_C_kJ_per_mol": {"ωB97M-V": 1.6, "PBE0-D3(BJ)": 3.4, "r²SCAN-D4": -4.7, "LC-ωPBE-D3(BJ)": 8.1, "ωB97M-V in C-PCM": 4.7}, "energy_without_thermal_terms_by_ωB97M-V_kJ_per_mol": -56.2, "centre": "Si2", "centre's_charge": 1.83, "centre's_neighbours": [{"atoms": "Si2–N7", "group": "NH₂(Si), which leaves", "length_ang": 3.815, "bond_order": 0, "charge": -0.99, "hydrogen_bonds_accepted": 1}, {"atoms": "Si2–O1", "group": "OH", "length_ang": 1.636, "bond_order": 0.77, "charge": -0.9, "hydrogen_bonds_accepted": 1}, {"atoms": "Si2–N3", "group": "NH(Si)", "length_ang": 1.708, "bond_order": 0.78, "charge": -1.2, "hydrogen_bonds_accepted": 0}, {"atoms": "Si2–N5", "group": "NH(Si)", "length_ang": 1.707, "bond_order": 0.78, "charge": -1.2, "hydrogen_bonds_accepted": 0}, {"atoms": "Si2–O9", "group": "O(N)", "length_ang": 1.673, "bond_order": 0.67, "charge": -0.65, "hydrogen_bonds_accepted": 0}]}], "barrier": {"at_25_C_kJ_per_mol": {"ωB97M-V": 65.5, "PBE0-D3(BJ)": 58.2, "r²SCAN-D4": 52.2, "LC-ωPBE-D3(BJ)": 59.4, "ωB97M-V in C-PCM": 73.7}, "range_over_the_methods_kJ_per_mol": 21.5, "that_range_as_percent_of_ωB97M-V's_barrier": 33, "by_ωB97M-V_it_runs": "from the separate reactants to saddle 2", "its_parts_by_ωB97M-V_kJ_per_mol": {"energy_in_a_vacuum": 16.1, "the_continuum": -10.9, "zero_point_energy": 3.3, "thermal_enthalpy": -2.1, "minus_T_times_entropy": 59.2}, "the_same_rise_by_the_structures'_B3LYP-D4_kJ_per_mol": 73.4}, "rates": [{"celsius": 25, "barrier_by_ωB97M-V_kJ_per_mol": 65.5, "log10_of_the_rate_per_second_with_1_mol_per_L_of_etchant": {"ωB97M-V": 1.3, "PBE0-D3(BJ)": 2.6, "r²SCAN-D4": 3.7, "LC-ωPBE-D3(BJ)": 2.4, "ωB97M-V in C-PCM": -0.1}, "log10_of_the_dilute_rate_constant_from_the_separate_reactants_by_ωB97M-V_L_per_mol_s": 1.3}, {"celsius": 80, "barrier_by_ωB97M-V_kJ_per_mol": 76.9, "log10_of_the_rate_per_second_with_1_mol_per_L_of_etchant": {"ωB97M-V": 1.5, "PBE0-D3(BJ)": 2.6, "r²SCAN-D4": 3.5, "LC-ωPBE-D3(BJ)": 2.4, "ωB97M-V in C-PCM": 0.3}}], "another_path": {"mechanism": "associative: the centre takes a new group, and the bond breaks afterwards", "points": ["the reactants' complex", "saddle 1", "intermediate 1", {"point": "saddle 4", "what": "Between the two ends of its descents, H27 moves from N10 to N7.", "unstable_mode_per_cm": "1124i", "that_mode_mostly_changes": ["N7–H27", "N10–H27"], "free_energy_at_25_C_kJ_per_mol": {"ωB97M-V": 68.8, "PBE0-D3(BJ)": 61.7, "r²SCAN-D4": 55.3, "LC-ωPBE-D3(BJ)": 63.8, "ωB97M-V in C-PCM": 78.1}, "energy_without_thermal_terms_by_ωB97M-V_kJ_per_mol": 0.4, "centre": "Si2", "centre's_charge": 1.73, "centre's_neighbours": [{"atoms": "Si2–N7", "group": "NH(Si), which leaves", "length_ang": 1.83, "bond_order": 0.58, "charge": -1.07, "hydrogen_bonds_accepted": 1}, {"atoms": "Si2–O1", "group": "OH", "length_ang": 1.746, "bond_order": 0.59, "charge": -0.89, "hydrogen_bonds_accepted": 1, "angle_from_the_leaving_atom": 96}, {"atoms": "Si2–N3", "group": "NH(Si)", "length_ang": 1.744, "bond_order": 0.76, "charge": -1.15, "hydrogen_bonds_accepted": 1, "angle_from_the_leaving_atom": 117}, {"atoms": "Si2–N5", "group": "NH(Si)", "length_ang": 1.731, "bond_order": 0.77, "charge": -1.17, "hydrogen_bonds_accepted": 0, "angle_from_the_leaving_atom": 113}, {"atoms": "Si2–O9", "group": "O(N)", "length_ang": 1.927, "bond_order": 0.4, "charge": -0.61, "hydrogen_bonds_accepted": 0, "angle_from_the_leaving_atom": 86}], "other_changing_bonds": [{"atoms": "N7–H27", "length_ang": 1.295, "bond_order": 0.42}, {"atoms": "N10–H27", "length_ang": 1.291, "bond_order": 0.43}]}, "intermediate 3", "saddle 3", "the products' complex"], "barrier_at_25_C_kJ_per_mol": {"ωB97M-V": 68.8, "PBE0-D3(BJ)": 61.7, "r²SCAN-D4": 55.3, "LC-ωPBE-D3(BJ)": 63.8, "ωB97M-V in C-PCM": 78.1}}, "net_reaction": {"about": "That bond's reaction with the neutral reagent, between separate molecules in the continuum with no explicit water, each at 1 mol/L but for water, which is pure. Against eight measured equilibria, ωB97M-V's net reactions are 28 kJ/mol (109%) too favourable for the four in which HF replaces a borate's OH, and 6 (47%) off on average for the rest.", "smiles": "NO + O[Si](N[SiH3])(N[SiH3])N[SiH3] >> NO[Si](O)(N[SiH3])N[SiH3] + N[SiH3]", "free_energy_at_25_C_kJ_per_mol": {"ωB97M-V": -25.4, "PBE0-D3(BJ)": -19.3, "r²SCAN-D4": -28.7, "LC-ωPBE-D3(BJ)": -17.0, "CCSD(T)": -25.6, "ωB97M-V in C-PCM": -26.3}, "energy_without_thermal_terms_by_ωB97M-V_kJ_per_mol": -20.9}, "other_saddles_or_held_points": {"about": "These are the structures' own B3LYP-D4 energies, with no thermal terms, above the reactants' complex. None is on the paths above.", "list": [{"between": ["intermediate 3", "an adduct"], "is_a_saddle": true, "energy_kJ_per_mol": 42.9, "changing_bonds_ang": ["O–H 1.28", "N–H 1.23"]}, {"between": ["intermediate 2", "an adduct"], "is_a_saddle": true, "energy_kJ_per_mol": 43.1, "changing_bonds_ang": ["O–H 1.28", "N–H 1.23"]}, {"between": ["the reactants' complex", "an adduct"], "is_a_saddle": true, "energy_kJ_per_mol": 71.3, "changing_bonds_ang": ["Si–O 3.23"]}]}, "starts_in_the_search": 10838, "series": ["Si(OH)–NHSiH₃, with NHSiH₃ or OSiH₃ on the centre, in which what changes is the number of OSiH₃ groups on the centre", "Si(OH)–NHSiH₃, with OH or NHSiH₃ on the centre, in which what changes is the number of NHSiH₃ groups on the centre", "Si(NHSiH₃)₂(OH)–NHSiH₃ with each etchant"], "structures_ang": {"the separate cluster": ["O -1.642 1.956 1.097", "Si -0.668 0.777 0.466", "N 0.678 0.468 1.483", "Si 1.317 -1.089 1.892", "N -0.124 1.355 -1.051", "Si 1.510 1.366 -1.620", "N -1.495 -0.709 0.227", "Si -1.572 -1.609 -1.249", "H -2.091 1.777 1.937", "H 1.152 1.270 1.901", "H 2.598 -0.873 2.610", "H 1.571 -1.911 0.683", "H 0.411 -1.870 2.775", "H -0.816 1.770 -1.677", "H 2.138 0.027 -1.495", "H 1.485 1.760 -3.050", "H 2.373 2.328 -0.883", "H -2.014 -1.101 1.014", "H -2.256 -2.893 -0.956", "H -2.333 -0.905 -2.315", "H -0.219 -1.894 -1.790"], "the reactants' complex": ["O 1.258 1.069 -0.026", "Si -0.140 0.549 -0.721", "N 0.213 -0.795 -1.734", "Si -0.555 -2.341 -1.701", "N -1.263 0.081 0.485", "Si -2.948 0.441 0.533", "N -0.855 1.753 -1.720", "Si -1.409 1.534 -3.342", "O 0.972 1.469 3.512", "N 1.186 2.286 2.365", "O 0.320 -1.048 2.759", "O 2.121 -2.561 1.407", "O 3.405 -0.588 0.037", "H 1.213 1.528 0.883", "H 0.993 -0.703 -2.385", "H -2.033 -2.220 -1.749", "H -0.091 -3.104 -2.887", "H -0.221 -3.136 -0.486", "H -0.872 -0.388 1.311", "H -3.238 1.876 0.803", "H -3.559 -0.360 1.624", "H -3.617 0.099 -0.748", "H -0.960 2.692 -1.334", "H -2.108 2.779 -3.751", "H -0.304 1.285 -4.306", "H -2.354 0.394 -3.459", "H 0.776 0.559 3.170", "H 0.468 3.017 2.394", "H 2.080 2.762 2.524", "H 0.987 -1.623 2.298", "H 0.025 -1.555 3.530", "H 2.617 -1.902 0.856", "H 1.604 -3.081 0.772", "H 3.647 -0.812 -0.874", "H 2.645 0.043 -0.044"], "saddle 1": ["O -2.493 0.478 -0.805", "Si -1.090 -0.087 -0.024", "N -1.374 0.496 1.571", "Si -2.702 1.468 2.084", "N 0.018 0.659 -1.107", "Si -0.351 1.468 -2.584", "N -1.228 -1.825 -0.110", "Si -1.905 -2.796 1.155", "O 0.973 -0.641 1.106", "N 1.559 -1.722 0.463", "O 2.416 1.536 1.357", "O 3.216 -0.856 -1.674", "O 3.496 1.802 -1.111", "H -3.279 -0.079 -0.725", "H -0.662 0.292 2.269", "H -4.017 0.811 1.860", "H -2.543 1.702 3.543", "H -2.759 2.794 1.412", "H 0.999 0.656 -0.842", "H -1.173 2.695 -2.413", "H -1.054 0.602 -3.566", "H 0.948 1.880 -3.183", "H -1.405 -2.183 -1.050", "H -2.026 -4.187 0.649", "H -1.018 -2.791 2.345", "H -3.253 -2.351 1.603", "H 2.906 2.336 -1.665", "H 2.079 -2.318 1.121", "H 0.788 -2.283 0.042", "H 1.758 2.217 1.562", "H 2.207 -1.425 -0.308", "H 3.322 0.121 -1.542", "H 2.691 -0.942 -2.485", "H 1.885 0.682 1.265", "H 3.072 1.791 -0.212"], "intermediate 1": ["O 1.946 -0.952 -0.296", "Si 0.279 -0.591 -0.537", "N -0.391 -1.843 0.466", "Si -2.034 -2.407 0.448", "N 0.244 -0.592 -2.261", "Si -1.080 -0.244 -3.317", "N 0.269 1.026 0.139", "Si 0.949 2.391 -0.689", "O -1.858 -0.327 -0.908", "N -2.415 0.800 -0.346", "O 3.522 0.348 1.447", "O -0.349 -0.660 3.238", "O 1.607 1.343 3.115", "H 2.964 -0.134 0.780", "H 0.289 -2.516 0.822", "H -1.995 -3.617 1.329", "H -3.019 -1.503 1.100", "H -2.557 -2.895 -0.851", "H 1.136 -0.778 -2.717", "H -2.127 -1.291 -3.421", "H -0.452 -0.185 -4.675", "H -1.728 1.081 -3.134", "H 0.452 1.055 1.144", "H 1.017 3.521 0.271", "H 2.315 2.155 -1.229", "H 0.080 2.775 -1.829", "H -2.867 1.390 -1.062", "H -3.119 0.553 0.368", "H -1.630 1.334 0.102", "H 2.239 -1.846 -0.524", "H 3.971 1.045 0.944", "H -0.359 -1.015 2.325", "H 0.348 0.033 3.223", "H 1.998 1.530 3.982", "H 2.356 1.015 2.554"], "saddle 2": ["O -1.029 -1.471 -0.338", "Si 0.261 -0.286 -0.105", "N -0.514 0.567 1.312", "Si -0.643 -0.252 2.868", "N 1.457 -1.437 0.387", "Si 3.083 -1.073 0.844", "N -0.009 0.372 -1.680", "Si 0.868 1.669 -2.401", "O 1.677 1.013 0.026", "N 1.454 2.026 0.965", "O -0.671 -3.103 -2.530", "O -3.089 1.751 0.424", "O -3.416 -0.479 -1.143", "H -1.174 -2.083 0.397", "H -1.420 0.987 1.034", "H -1.110 -1.650 2.709", "H 0.693 -0.248 3.505", "H -1.609 0.498 3.704", "H 1.205 -2.423 0.359", "H 3.966 -0.605 -0.256", "H 3.203 -0.121 1.979", "H 3.663 -2.365 1.318", "H -0.723 -0.070 -2.256", "H 0.795 2.956 -1.659", "H 2.295 1.385 -2.702", "H 0.207 1.915 -3.718", "H 0.343 1.536 1.394", "H 1.402 2.934 0.486", "H 2.232 2.049 1.634", "H 0.258 -2.988 -2.779", "H -0.788 -2.515 -1.746", "H -3.285 0.992 -0.180", "H -2.893 2.494 -0.167", "H -4.121 -1.067 -0.835", "H -2.570 -0.907 -0.850"], "intermediate 2": ["O 1.225 -0.706 -0.869", "Si -0.016 -0.724 0.276", "N 1.157 0.518 1.354", "Si 2.914 0.142 1.377", "N 0.015 -1.894 1.556", "Si -0.736 -3.444 1.443", "N -1.250 0.487 0.173", "Si -2.632 0.337 -0.846", "O -1.039 -1.834 -0.707", "N -0.497 -2.336 -1.923", "O 0.912 3.125 0.012", "O 1.448 1.664 -2.209", "O -1.666 4.125 0.262", "H 0.956 -1.346 -1.581", "H 1.048 1.474 0.964", "H 3.526 0.744 0.179", "H 3.107 -1.320 1.430", "H 3.485 0.760 2.597", "H 0.432 -1.672 2.458", "H -2.221 -3.421 1.367", "H -0.233 -4.286 0.326", "H -0.391 -4.159 2.706", "H -1.158 1.367 0.675", "H -2.318 0.073 -2.275", "H -3.309 1.669 -0.804", "H -3.643 -0.658 -0.405", "H -1.166 -2.083 -2.657", "H 0.784 0.582 2.308", "H -0.526 -3.358 -1.847", "H 1.117 2.689 -0.856", "H 1.612 3.781 0.146", "H 0.716 1.684 -2.844", "H 1.374 0.782 -1.763", "H -0.764 3.749 0.138", "H -2.261 3.487 -0.161"], "intermediate 3": ["O 0.134 -1.501 -0.790", "Si -0.381 -0.061 -0.088", "N -1.783 0.768 -0.677", "Si -3.374 0.500 -0.063", "N 0.564 0.635 1.208", "Si 0.520 -0.017 2.818", "N 0.771 0.863 -1.457", "Si 0.718 0.205 -3.130", "O -1.402 -0.904 1.131", "N -1.525 -2.318 1.025", "O 3.554 0.480 -0.623", "O 2.756 -2.124 -0.330", "O -0.723 3.269 1.475", "H -1.451 3.275 0.835", "H -1.702 1.503 -1.377", "H -3.587 0.937 1.341", "H -4.282 1.331 -0.906", "H -3.845 -0.905 -0.186", "H 1.429 1.123 0.977", "H 0.673 -1.492 2.897", "H -0.689 0.375 3.580", "H 1.692 0.576 3.524", "H 1.760 0.812 -1.135", "H 1.680 -0.909 -3.210", "H -0.657 -0.222 -3.447", "H 1.127 1.294 -4.048", "H -2.526 -2.510 0.912", "H -0.337 2.368 1.387", "H -1.261 -2.695 1.941", "H 3.721 0.841 0.261", "H 3.364 -0.480 -0.476", "H 3.075 -2.695 -1.045", "H 1.804 -1.954 -0.539", "H 0.549 1.865 -1.451", "H -0.366 -2.230 -0.334"], "saddle 3": ["O -0.164 -0.923 -1.079", "Si -0.734 0.128 0.088", "N -1.969 1.234 -0.352", "Si -3.674 1.022 -0.146", "N 0.457 0.545 1.245", "Si 0.222 0.644 2.953", "N 0.693 1.664 -1.393", "Si 0.528 1.284 -3.093", "O -1.795 -0.850 1.001", "N -1.333 -2.141 1.411", "O 3.461 0.896 -0.280", "O 2.461 -1.613 -0.825", "O 1.391 -2.983 1.455", "H 0.467 -2.630 1.400", "H -1.695 2.117 -0.774", "H -4.115 1.031 1.273", "H -4.328 2.170 -0.829", "H -4.172 -0.233 -0.764", "H 1.374 0.839 0.914", "H 0.097 -0.680 3.617", "H -1.006 1.412 3.290", "H 1.400 1.340 3.529", "H 1.652 1.535 -1.048", "H 1.381 0.115 -3.399", "H -0.889 0.995 -3.412", "H 0.958 2.414 -3.963", "H -1.912 -2.812 0.895", "H 1.849 -2.582 0.689", "H -1.631 -2.225 2.388", "H 3.761 0.907 0.641", "H 3.193 -0.038 -0.451", "H 2.801 -2.086 -1.600", "H 1.528 -1.374 -1.044", "H 0.420 2.617 -1.143", "H -0.677 -1.737 -1.197"], "the products' complex": ["O 1.133 0.192 -0.782", "Si 0.463 -1.148 -0.125", "N 1.637 -2.281 0.378", "Si 1.548 -4.011 0.433", "N -0.561 -0.732 1.176", "Si -0.505 -1.340 2.794", "N 0.919 2.603 0.399", "Si 0.395 2.659 2.066", "O -0.347 -1.961 -1.343", "N -1.564 -1.334 -1.786", "O -2.517 1.063 -0.554", "O -1.057 3.063 -1.920", "O 0.399 1.144 -3.247", "H 0.726 0.729 -2.413", "H 2.548 -1.884 0.614", "H 0.125 -4.410 0.540", "H 2.299 -4.506 1.614", "H 2.125 -4.661 -0.774", "H -1.293 -0.046 0.976", "H -1.566 -0.652 3.569", "H -0.742 -2.806 2.856", "H 0.805 -1.087 3.446", "H 0.269 3.028 -0.273", "H 1.226 1.719 2.855", "H 0.527 4.011 2.673", "H -1.027 2.257 2.112", "H -1.565 3.625 -2.524", "H 1.056 1.073 -0.278", "H -1.434 -1.199 -2.793", "H -2.198 0.248 -1.013", "H -2.048 1.798 -1.005", "H -2.280 -2.061 -1.692", "H -0.538 2.452 -2.500", "H 1.846 3.001 0.228", "H 1.194 1.455 -3.703"], "saddle 4": ["O 1.834 -0.874 -0.497", "Si 0.150 -0.437 -0.650", "N -0.344 -1.740 0.398", "Si -1.954 -2.393 0.411", "N 0.117 -0.381 -2.380", "Si -1.232 0.080 -3.360", "N 0.298 1.218 0.117", "Si 1.051 2.523 -0.804", "O -1.735 -0.062 -0.792", "N -2.163 1.034 -0.034", "O 3.127 -1.019 1.855", "O -0.506 -0.469 3.108", "O 1.766 1.137 2.784", "H 2.842 -1.825 2.310", "H 0.392 -2.397 0.659", "H -1.854 -3.665 1.185", "H -2.933 -1.542 1.134", "H -2.506 -2.753 -0.918", "H 0.955 -0.677 -2.878", "H -2.363 -0.882 -3.383", "H -0.703 0.123 -4.757", "H -1.770 1.435 -3.078", "H 0.731 1.170 1.051", "H 1.336 3.634 0.133", "H 2.314 2.077 -1.440", "H 0.098 2.968 -1.843", "H -0.971 1.432 0.262", "H -2.716 1.660 -0.630", "H -2.754 0.711 0.741", "H 2.445 -0.367 -1.049", "H 2.637 -1.022 0.988", "H -0.437 -0.892 2.227", "H 0.255 0.150 3.124", "H 2.369 0.386 2.549", "H 2.226 1.657 3.459"]}, "run_times": ["search by a learned potential (OrbMol-v2) plus a model of solvation (35 atoms): 755 s on 32 vCPUs (AMD EPYC).", "convergence of saddles, with the descents to their ends, by B3LYP-D4 in C-PCM water, in PySCF, 7 runs (35 atoms): 497 to 1,187 s each on 16 vCPUs (AMD EPYC).", "relaxation of the lowest candidates by B3LYP-D4 in C-PCM water, in PySCF, 5 runs (35 atoms): 526 to 823 s each on 16 vCPUs (AMD EPYC, Intel Xeon).", "vibrations by B3LYP-D4 in C-PCM water, in PySCF, 9 runs (35 atoms): 981 to 1,363 s each on 32 vCPUs (AMD EPYC, Intel Xeon).", "def2-TZVPD single points in PySCF, in four functionals in SMD water, and in ωB97M-V also in C-PCM and a vacuum, 10 runs (35 atoms): 824 to 1,513 s each on 8 vCPUs (AMD EPYC, Intel Xeon).", "search by a learned potential (OrbMol-v2) plus a model of solvation, 3 runs (14 to 21 atoms): 160 to 363 s each on 16 vCPUs (AMD EPYC).", "relaxation of the lowest candidates by B3LYP-D4 in C-PCM water, in PySCF, 2 runs (19 to 21 atoms): 194 to 268 s each on 8 vCPUs (AMD EPYC, Intel Xeon).", "vibrations by B3LYP-D4 in C-PCM water, in PySCF, 2 runs (19 to 21 atoms): 302 to 590 s each on 16 vCPUs (AMD EPYC).", "relaxation of the lowest candidates by B3LYP-D4 in C-PCM water, in PySCF, 3 runs (5 to 14 atoms): 19 to 138 s each on 4 vCPUs (AMD EPYC).", "vibrations by B3LYP-D4 in C-PCM water, in PySCF, 3 runs (5 to 14 atoms): 15 to 194 s each on 4 vCPUs (AMD EPYC, Intel Xeon).", "search by a learned potential (OrbMol-v2) plus a model of solvation, 2 runs (5 to 7 atoms): 22 to 72 s each on 4 vCPUs (AMD EPYC).", "def2-TZVPD single points in PySCF, in four functionals in SMD water, and in ωB97M-V also in C-PCM and a vacuum, 5 runs (5 to 21 atoms): 28 to 345 s each on 4 vCPUs (AMD EPYC, Intel Xeon)."]}